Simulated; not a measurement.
{"formula": "BaTeO3", "space_group": "P2_1/m", "property": "surface energy and band edges", "of": {"face": "(0 1 1)", "termination": "Te, with O at 0.16 Å beneath it as cut"}, "method": {"name": "r²SCAN on a slab, with HSE06 for the band edges that are marked so", "program": "dft", "known_error": "In our tests on ten faces, ionisation energies were on average 0.4 eV off in HSE06 and 0.8 in r²SCAN, and up to 1.1 and 1.7 too low (MgO), and seven faces' affinities 0.3 and 0.4 eV off on average, and up to 0.9 and 1.2; the surface energy is untested."}, "notes": ["The band edges are the crystal's own, and leave out the face's states in the gap.", "The cut breaks 9.5 Ba–O (2.84 to 3.28 Å) and 4.8 Te–O (1.87 Å) bonds per nm², for the two new faces together.", "The slab is bare and stoichiometric. A learned potential (PET-OMat) chose its cut and starting positions, from which r²SCAN relaxed it, with its middle held. A reconstruction may have been missed.", "The values leave out spin–orbit coupling.", "The remaining notes are on the crystal's structure and ground state.", "The gap in r²SCAN is typically 20 to 30% too narrow, by our tests."], "caution": "Some of these results are doubtful; see the notes after them.", "values": {"surface_energy_J_per_m2": 0.38, "ionisation_energy_eV": 5.42, "electron_affinity_eV": 2.27, "ionisation_energy_hse06_eV": 5.91, "electron_affinity_hse06_eV": 2.01, "gap_at_face_eV": 2.97, "filled_surface_states_above_valence_top_eV": 0.19, "tensile_surface_stress_averaged_over_directions_N_per_m": 0.2, "outer_atoms_move_out_from_slab_middle_A": {"Te": 0.38}}, "structure": {"cell": {"a": 4.638, "b": 5.937, "c": 7.102, "beta": 106.33}, "sites": [["Ba", "2e", 0.1608, 0.25, 0.3107], ["Te", "2e", 0.4292, 0.25, 0.8505], ["O", "2e", 0.8453, 0.25, 0.8872], ["O", "4f", 0.3223, 0.0123, 0.672]], "relaxed_in": "r²SCAN", "starting_structure": "a measured one from the Crystallography Open Database", "slab": {"atoms": 50, "thickness_A": 22.4, "surface_cell": {"a": 4.64, "b": 9.26, "gamma": 77.5}}}, "ground_state": {"method": "r²SCAN", "program": "dft", "energy_above_hull_meV_per_atom": 0, "magnetic_order": "none"}, "notes_on_the_results": {"notes": ["Relaxing forms new Te–O bonds of 1.86 Å in place of severed ones.", "It moves O atoms by up to 1.9 Å, so the values are of a face that has rearranged, and may no longer end as it was cut."]}, "run_times": {"this_property": ["The learned potential PET-OMat, first guess at the structure, which DFT may not use (10 atoms): 9 s on 4 vCPUs (AMD EPYC).", "The learned potential PET-OMat, screening and relaxations of candidate slabs, 3 runs (at most 128 atoms): from 47 s (1 face) to 5.0 min (15 faces) on 16 vCPUs, summing to 6.6 min.", "r²SCAN relaxation in a fixed cell, 2 runs (cell with vacuum): 41 s (20 atoms, 12 k-points, 5 steps) and 63 s (30 atoms, 8 k-points, 7 steps) on 4 vCPUs (Intel Xeon).", "r²SCAN relaxation in a fixed cell, 3 runs (cell with vacuum): from 12 s (30 atoms, 12 k-points, 4 steps) to 33 s (50 atoms, 8 k-points, 8 steps) on 16 vCPUs (AMD EPYC), summing to 72 s.", "r²SCAN relaxation in a fixed cell (30 atoms, 12 k-points, cell with vacuum, 7 steps): 4 s on one H100 GPU.", "r²SCAN single point, 8 runs: from 5 s (10 atoms, 75 k-points) to 65 s (30 atoms, 6 k-points, cell with vacuum) on 4 vCPUs, summing to 3.9 min.", "r²SCAN single point, 4 runs (cell with vacuum): from 10 s (30 atoms, 15 k-points) to 25 s (50 atoms, 15 k-points) on 16 vCPUs (AMD EPYC), summing to 69 s.", "r²SCAN single point with band energies, 3 runs (cell with vacuum): from 25 s (30 atoms, 20 k-points, bands at 28 k-points) to 41 s (50 atoms, 15 k-points, bands at 22 k-points) on 16 vCPUs (AMD EPYC), summing to 91 s.", "r²SCAN single point with band energies, 2 runs (10 atoms, bands at 1 k-point): 9 s (36 k-points) and 10 s (40 k-points) on 4 vCPUs (AMD EPYC).", "HSE06 single point with band energies (10 atoms, 36 k-points, bands at 4 k-points): 8 s on 16 vCPUs (AMD EPYC 9R45).", "HSE06 single point, 3 runs (cell with vacuum): from 2.1 min (20 atoms, 9 k-points) to 6.0 min (30 atoms, 6 k-points) on 16 vCPUs (AMD EPYC), summing to 12 min.", "Together these used 6.4 vCPU-hours and 4 s of an H100.", "These runs were for 3 cuts of its faces together."]}}